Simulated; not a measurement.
{"formula": "Ba6Sr16Ca7", "space_group": "I4/mmm", "property": "relaxed structure and formation energy", "method": {"name": "r²SCAN", "program": "dft", "known_error": "On alloys and other crystals with few anions or none in our tests, it missed measured formation enthalpies by 0.05 eV per atom and volumes by 1.5% on average. Its competing phases and elements may have used any of our builds. Put on one zero, their energies agreed within 0.13 meV per atom in nine of ten, but about one magnetic run in fifty ended in another state."}, "notes": ["A learned potential took the relaxation's first steps, and DFT finished it. No distortion of lower symmetry was looked for, except any that an order of spins or orbitals brings, so the crystal may be unstable against one.", "The hull is built from a list of measured and predicted phases of these elements, in the same method. Most of those were relaxed by a learned potential and then loosely by DFT, which in a few left the potential's cell as it was.", "The states at the Fermi level are averaged over about 0.1 eV.", "A label such as Ba1 counts that element's sites, in the structure's order.", "The formation energy is relative to bcc Ba, fcc Sr (ferromagnetic in r²SCAN, unlike the real metal; the moments lower that metal by about 8 meV per Sr atom) and fcc Ca.", "Our list of phases has no other structure of this formula, so none was compared."], "caution": "Some of these results are doubtful; see the notes after them.", "values": {"formation_energy_eV_per_atom": 0.045, "energy_above_hull_meV_per_atom": 58, "cohesive_energy_eV_per_atom": 1.87, "band_gap_eV": 0.0, "states_at_fermi_level_per_eV_per_atom": 1.01, "unenhanced_sommerfeld_coefficient_mJ_per_K2_per_mol_of_atoms": 2.37, "density_g_per_cm3": 2.45, "volume_Å3_per_atom": 58.52, "magnetic_order": "antiferromagnetic", "kind_of_order_is_decided_in_this_method": true, "net_moment_μB_per_formula_unit": 0.0, "dimensions_of_bonding": 3, "is_polar": false, "nearest_neighbours_Å": {"Sr–Ca": 3.84, "Ba–Sr": 4.52}, "neighbours": {"Ba1": "8 Sr (4 at 4.57 and 4 at 4.61 Å) and 4 Ca at 4.81 Å", "Ba2": "8 Sr (4 at 4.52 and 4 at 4.59 Å) and 4 Ca (2 at 4.78 and 2 at 4.81 Å)", "Sr1": "4 Ca (1 at 3.84, 2 at 4.18 and 1 at 4.21 Å), 6 Sr at 4.28 to 4.48 Å and 3 Ba (2 at 4.52 and 1 at 4.61 Å)", "Sr2": "3 Ca (1 at 3.86 and 2 at 3.87 Å), 6 Sr at 4.28 to 4.36 Å and 3 Ba (1 at 4.57 and 2 at 4.59 Å) [icosahedron]", "Ca1": "8 Sr at 3.84 Å [cube]", "Ca2 and Ca3": "8 Sr at 3.86 to 4.21 Å and 4 Ba at 4.78 to 4.81 Å [icosahedron]"}, "lowest_mixture_of_other_formulas": [{"formula": "Sr2Ca", "space_group": "P-3m1", "share_of_atoms": 0.724, "formation_energy_eV_per_atom": -0.01, "structure_is_from": "our own calculations"}, {"formula": "Ba13Sr2", "space_group": "P-1", "share_of_atoms": 0.188, "formation_energy_eV_per_atom": -0.022, "structure_is_from": "Alexandria"}, {"formula": "BaSr", "space_group": "C2/m", "share_of_atoms": 0.088, "formation_energy_eV_per_atom": -0.016, "structure_is_by_analogy": true}], "energy_above_that_mixture_meV_per_atom": 58}, "structure": {"cell": {"a": 13.364, "c": 19.004}, "sites": [["Ba", "4e", 0, 0, 0.2967], ["Ba", "8h", 0.2883, 0.2883, 0], ["Sr", "16n", 0, 0.2336, 0.1179], ["Sr", "16n", 0, 0.3381, 0.3315], ["Ca", "2a", 0, 0, 0], ["Ca", "4c", 0, 0.5, 0], ["Ca", "8f", 0.25, 0.25, 0.25]], "relaxed_in": "r²SCAN", "before_relaxation": {"source": "a calculated one from the Alexandria database", "space_group": "Fm-3m", "cell": {"a": 18.727}, "sites": [["Ba", "24e", 0.2918, 0, 0], ["Sr", "32f", 0.1176, 0.1176, 0.1176], ["Sr", "32f", 0.3302, 0.3302, 0.3302], ["Ca", "4a", 0, 0, 0], ["Ca", "24d", 0, 0.25, 0.25]]}}, "notes_on_the_results": {"notes": ["The crystal's relaxation began in space group Fm-3m with 29 atoms in the primitive cell, and didn't keep that symmetry.", "DFT often gives a metal weak moments that the real one lacks, so this one's may not be real."]}, "run_times": {"relaxation_and_ground_state": ["The learned potential PET-MAD, first guess at the structure, which DFT may not use (29 atoms): 8 s on 4 vCPUs (AMD EPYC).", "r²SCAN single point, 2 runs (29 atoms): 43 s (3×3×3 k-mesh, light settings) and 2.5 min (2×2×2 k-mesh, spin-polarised) on 4 vCPUs (Intel Xeon).", "r²SCAN single point, 5 runs (spin-polarised, light settings): from 1.7 min (29 atoms, 3×3×3 k-mesh) to 4.8 min (58 atoms, 32 k-points) on 16 vCPUs (Intel Xeon), summing to 15 min.", "r²SCAN relaxation, 4 runs (spin-polarised): from 2.6 min (29 atoms, 4×4×4 k-mesh, 2 steps) to 4.8 min (29 atoms, 3×3×3 k-mesh, 6 steps) on 16 vCPUs (Intel Xeon), summing to 16 min.", "r²SCAN single point with band energies (58 atoms, 36 k-points, bands at 15 k-points, spin-polarised): 9.4 min on 16 vCPUs (Intel Xeon).", "Together these used 11 vCPU-hours."]}}